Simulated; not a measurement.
{"formula": "RbLaMgSe3", "space_group": "Cmcm", "property": "spin–orbit splittings at the band edges", "method": {"name": "r²SCAN with spin–orbit coupling", "program": "dft", "known_error": "In our tests on 11 semiconductors with no atom heavier than tellurium, r²SCAN's split-off energies were typically 5% under the measured ones (in Carrier and Wei, arXiv:cond-mat/0403409), while its gaps are usually too narrow, and its spin splittings have had only one test against measurement (Sakano et al., arXiv:1205.3005)."}, "notes": ["The bands, and so the gap, were made self-consistent with spin–orbit coupling, with no atom moved.", "The crystal has an inversion, which with time reversal keeps every level twofold, so no band's spins are split.", "Coordinates of k are in the reciprocal axes of the conventional cell.", "The remaining notes are on the crystal's structure and ground state.", "The gap in r²SCAN+rVV10 is typically 20 to 30% too narrow, by our tests."], "values": {"r²SCAN_gap_without_the_coupling_eV": 2.95, "r²SCAN_gap_with_the_coupling_eV": 2.84, "valence_top_at": "Γ", "conduction_bottom_at": "zone-boundary point k = (0, 1, 0)", "valence_spin_splitting_meV": 0, "valence_spin_splitting_coefficient_α_eV_Å": 0, "conduction_spin_splitting_meV": 0, "conduction_spin_splitting_coefficient_α_eV_Å": 0}, "structure": {"cell": {"a": 4.402, "b": 14.842, "c": 11.677}, "sites": [["Rb", "4c", 0, 0.2566, 0.25], ["La", "4a", 0, 0, 0], ["Mg", "4c", 0, 0.5372, 0.25], ["Se", "4c", 0, 0.9393, 0.25], ["Se", "8f", 0, 0.3724, 0.5665]], "relaxed_in": "r²SCAN+rVV10", "starting_structure": "a calculated one from the Alexandria database"}, "ground_state": {"method": "r²SCAN+rVV10", "program": "dft", "energy_above_hull_meV_per_atom": 49, "magnetic_order": "none"}, "notes_on_the_results": {"notes": ["Without the coupling, neither edge is a threefold level that lies clear of the other bands, so no split-off energy is given."]}, "run_times": {"this_property": ["r²SCAN single point, 2 runs (12 atoms): 11 s (24 k-points) and 24 s (120 k-points) on 4 vCPUs (Intel Xeon).", "r²SCAN single point with band energies (12 atoms, 24 k-points, bands at 56 k-points): 18 s on 16 vCPUs (Intel Xeon).", "r²SCAN single point with band energies (12 atoms, 24 k-points, bands at 8 k-points): 14 s on 4 vCPUs (Intel Xeon).", "r²SCAN+SOC single point with band energies (12 atoms, 24 k-points, with a search for the band edges over many further k-points): 23 s on 16 vCPUs (Intel Xeon).", "Together these used 14 vCPU-minutes."]}}